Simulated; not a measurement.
{"formula": "GdI3", "space_group": "R-3", "property": "magnetic ground state among collinear orders", "method": {"name": "r²SCAN+rVV10", "program": "dft", "known_error": "On compounds whose moments are Gd's in our tests, it told rightly whether a magnet has a net moment or is an antiferromagnet in 74 of 88, and gave a net moment to 14 of the 68 antiferromagnets. Its competing phases and elements may have used any of our builds. Put on one zero, their energies agreed within 0.13 meV per atom in nine of ten, but about one magnetic run in fifty ended in another state."}, "notes": ["The moments are spins alone, and a site's is that within a sphere whose radius is about 0.4 of its atom's shortest bond.", "The values with spin–orbit coupling rest on a further run, with no atom moved and the spins started along c. All the others leave it out.", "The gap of a halide in r²SCAN+rVV10 is typically 25 to 35% too narrow, by our tests.", "With spin–orbit coupling a gap in r²SCAN+rVV10 is usually too narrow, so it needn't be nearer the real one than the gap without."], "caution": "Some of these results are doubtful; see the notes after them.", "structure": {"cell": {"a": 7.559, "c": 20.842}, "sites": [["Gd", "6c", 0, 0, 0.1663], ["I", "18f", 0.0009, 0.3419, 0.4153]], "relaxed_in": "r²SCAN+rVV10", "starting_structure": "a calculated one, made by putting other elements into a structure from the Materials Project or the Crystallography Open Database and relaxing it with the learned potential PET-OMat"}, "values": {"magnetic_order": "antiferromagnetic", "kind_of_order_is_decided_in_this_method": true, "net_moment_μB_per_formula_unit": 0.0, "site_moments_μB": {"Gd": [7.01, -7.01]}, "with_spin_orbit": {"sizes_of_spin_moments_μB": {"Gd": 6.98}}, "without_it_on_the_same_k_points": {"sizes_of_spin_moments_μB": {"Gd": 7.01}}, "list_of_orders": [{"order": "the ground state's order (spins opposed in all of the Gd–Gd pairs at 4.36 Å and all at 6.93 Å)", "energy_meV_per_magnetic_atom": -1.0}, {"order": "spins opposed in all of the Gd–Gd pairs at 4.36 Å and none at 6.93 Å", "energy_meV_per_magnetic_atom": -1.0}, {"order": "spins opposed in 2/3 of the Gd–Gd pairs at 4.36 Å and none at 6.93 Å", "energy_meV_per_magnetic_atom": -0.8}, {"order": "spins opposed in 2/3 of the Gd–Gd pairs at 4.36 Å and all at 6.93 Å", "energy_meV_per_magnetic_atom": -0.7}, {"order": "parallel spins", "energy_meV_per_magnetic_atom": 0}]}, "ground_state": {"method": "r²SCAN+rVV10", "program": "dft", "energy_above_hull_meV_per_atom": 0}, "notes_on_the_results": {"notes": ["By their coarse meshes of k-points, the list's energies can be several meV off.", "Spins are opposed in all of the Gd–Gd pairs at 4.36 Å. The spins form alternating (101) layers, 2.1 to 4.2 Å apart.", "This is the lowest state found from eight collinear starts. The list's distances and energies, per Gd, are from rougher runs with fewer k-points, on the structure relaxed from parallel spins. With the two compared states relaxed and with the full k-points, this state lies 1.0 meV per Gd below parallel spins. The list leaves out further states, from −0.4 up."]}}